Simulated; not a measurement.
{"formula": "C4H7ClN2Na2O4S", "space_group": "Imma", "property": "phonon spectrum", "method": {"name": "harmonic phonons by finite displacements in r²SCAN+rVV10", "program": "The DFT code for the forces and phonopy 4.13 for the interpolation, with our own scripts for the force constants and sums", "known_error": "In our tests of r²SCAN on insulators without moments, the highest optical frequency at Γ, without any longitudinal shift, was typically 1.3% from the measured one (91 crystals) and the entropy at 298 K 1.2% (62), with nine in ten within about 6 and 4%, but one soft polar mode was 30% too low."}, "notes": ["The force constants are from frozen waves at 5 distinct wavevectors, on a superlattice that is at least 12 Å across.", "The LO–TO splitting is from Born charges and ε∞ found by perturbation theory with r²SCAN.", "The optical frequencies at Γ are without the shift of the longitudinal modes.", "The sums over the modes are given whether or not the crystal survives to each temperature, and leave out anharmonicity and thermal expansion.", "An instability between the calculated wavevectors could be missed, as could a weak one to a uniform strain.", "The Debye temperature is that of a Debye spectrum with the same mean frequency, and can lie far from the usual one, which rests on the sound waves.", "The dispersion's lines are in the reciprocal axes of the conventional cell, and run from Γ up to the wave that doubles the primitive cell. A point with * is interpolated, which is least sure for the lowest branches, and can make a real mode imaginary. At ζ = 0 the longitudinal modes have their shift for that direction. Only the lowest and the highest modes are listed, and … stands for the rest.", "Wavevectors q are in the reciprocal axes of the conventional cell. After ≡ comes the shortest equivalent one.", "The remaining notes are on the crystal's structure and ground state.", "The gap in r²SCAN+rVV10 is typically 20 to 30% too narrow, by our tests."], "caution": "Some of these results are doubtful; see the notes after them.", "values": {"has_imaginary_modes": null, "highest_frequency_cm-1": 3589, "optical_frequencies_at_gamma_cm-1": [21, 69, 72, 80, 82, 93, 95, 98, 104, 111, 113, 127, 129, 130, 134, 136, 147, 149, 150, 154, 159, 162, 162, 175, 178, 178, 182, 187, 190, 213, 214, 217, 218, 223, 226, 232, 235, 236, 238, 249, 250, 287, 288, 295, 298, 310, 318, 416, 419, 475, 477, 495, 497, 530, 534, 593, 601, 602, 605, 608, 609, 610, 631, 640, 647, 670, 678, 705, 706, 715, 720, 726, 735, 736, 741, 789, 794, 800, 805, 809, 826, 953, 959, 1005, 1006, 1024, 1030, 1178, 1200, 1246, 1249, 1313, 1318, 1379, 1398, 1404, 1412, 1461, 1473, 1532, 1560, 1620, 1621, 1642, 1648, 1657, 1660, 1663, 1676, 3203, 3203, 3294, 3306, 3336, 3344, 3389, 3397, 3404, 3408, 3553, 3554, 3569, 3574], "highest_longitudinal_frequency_at_gamma_cm-1": 3589, "frequencies_at_zone_boundary_cm-1": {"q = (0, 1/2, 1/2)": [19, 42, 56, 59, 71, 81, 87, 89, 91, 92, 94, 102, 108, 108, 114, 117, 121, 126, 134, 145, 146, 147, 152, 162, 165, 171, 175, 176, 194, 195, 200, 200, 206, 206, 217, 218, 225, 225, 232, 234, 236, 248, 249, 250, 272, 277, 287, 297, 320, 320, 417, 417, 475, 480, 494, 497, 530, 530, 587, 601, 608, 611, 612, 613, 624, 628, 646, 648, 669, 673, 704, 708, 713, 718, 728, 732, 738, 741, 789, 791, 797, 806, 814, 824, 955, 959, 1006, 1007, 1028, 1028, 1192, 1206, 1246, 1249, 1313, 1320, 1376, 1406, 1409, 1409, 1462, 1471, 1551, 1559, 1620, 1628, 1636, 1656, 1656, 1663, 1672, 1676, 3204, 3204, 3301, 3304, 3340, 3342, 3392, 3399, 3412, 3414, 3552, 3556, 3574, 3585], "q = (0, 0, 1) ≡ (0, 1, 0)": [20, 27, 54, 57, 68, 69, 76, 83, 87, 87, 90, 93, 99, 114, 122, 125, 127, 129, 150, 152, 152, 159, 163, 163, 163, 171, 176, 178, 180, 180, 186, 202, 210, 212, 217, 217, 224, 228, 233, 234, 236, 239, 248, 250, 289, 294, 295, 295, 310, 314, 420, 420, 476, 479, 495, 497, 529, 538, 593, 600, 601, 605, 608, 609, 610, 631, 643, 647, 668, 681, 706, 706, 714, 720, 729, 731, 733, 745, 789, 791, 794, 811, 817, 819, 953, 959, 1005, 1006, 1028, 1029, 1180, 1199, 1246, 1249, 1312, 1323, 1377, 1403, 1405, 1409, 1464, 1471, 1538, 1556, 1614, 1624, 1638, 1655, 1656, 1667, 1677, 1699, 3203, 3203, 3295, 3327, 3340, 3342, 3392, 3393, 3403, 3419, 3551, 3564, 3571, 3574], "q = (1/2, 0, 1/2)": [45, 47, 54, 79, 81, 82, 87, 87, 97, 99, 100, 107, 108, 110, 111, 114, 127, 130, 139, 143, 144, 144, 145, 154, 164, 167, 173, 182, 182, 185, 200, 200, 203, 206, 224, 230, 230, 234, 238, 240, 242, 244, 247, 247, 266, 269, 284, 288, 318, 318, 416, 417, 476, 476, 528, 531, 553, 553, 554, 554, 609, 610, 610, 613, 627, 627, 644, 650, 664, 669, 710, 711, 719, 722, 737, 737, 758, 758, 790, 792, 797, 798, 810, 818, 956, 956, 1006, 1007, 1026, 1030, 1193, 1194, 1247, 1248, 1315, 1317, 1390, 1390, 1405, 1410, 1466, 1466, 1546, 1551, 1629, 1632, 1637, 1641, 1654, 1658, 1665, 1669, 3203, 3203, 3295, 3310, 3336, 3344, 3393, 3400, 3400, 3410, 3552, 3554, 3575, 3577], "q = (1/2, 1/2, 0)": [47, 47, 63, 63, 69, 69, 101, 101, 104, 104, 105, 105, 109, 109, 115, 115, 124, 124, 131, 131, 148, 148, 152, 152, 168, 168, 173, 173, 176, 176, 191, 191, 209, 209, 225, 225, 233, 233, 237, 237, 241, 241, 253, 253, 284, 284, 288, 288, 312, 312, 418, 418, 476, 476, 531, 531, 555, 555, 560, 560, 604, 604, 608, 608, 621, 621, 645, 645, 671, 671, 713, 713, 719, 719, 738, 738, 758, 758, 791, 791, 797, 797, 816, 816, 956, 956, 1005, 1005, 1027, 1027, 1189, 1189, 1248, 1248, 1316, 1316, 1388, 1388, 1408, 1408, 1467, 1467, 1546, 1546, 1631, 1631, 1640, 1640, 1656, 1656, 1665, 1665, 3203, 3203, 3303, 3303, 3340, 3340, 3395, 3395, 3402, 3402, 3554, 3554, 3570, 3570]}, "dispersion_cm-1": {"(ζ, 0, 0)": {"ζ = 0": [0, 0, 0, 23, 69, 72, 80, 82, 93, 96, 98, 104, 111, 113, 127, 129, 130, "…", 3408, 3553, 3554, 3569, 3574], "ζ = 1/2*": [41, 42, 49, 59, 78, 93, 94, 96, 97, 102, 107, 109, 110, 112, 113, "…", 3405, 3553, 3555, 3570, 3571], "ζ = 1": [20, 27, 54, 57, 68, 69, 76, 83, 87, 87, 90, 93, 99, 114, 122, "…", 3419, 3551, 3564, 3571, 3574]}, "(0, ζ, 0)": {"ζ = 0": [0, 0, 0, 21, 69, 72, 80, 82, 93, 95, 98, 104, 111, 113, 127, 129, 130, "…", 3412, 3553, 3566, 3569, 3574], "ζ = 1/2*": [14, 23, 32, 60, 63, 69, 80, 82, 86, 90, 93, 99, 106, 108, 117, "…", 3416, 3552, 3565, 3570, 3574], "ζ = 1": [20, 27, 54, 57, 68, 69, 76, 83, 87, 87, 90, 93, 99, 114, 122, "…", 3419, 3551, 3564, 3571, 3574]}, "(0, 0, ζ)": {"ζ = 0": [0, 0, 0, 21, 69, 72, 80, 82, 93, 95, 98, 109, 111, 113, 127, 129, 130, "…", 3420, 3553, 3554, 3574, 3589], "ζ = 1/2*": [19, 42, 55, 59, 71, 81, 86, 89, 90, 91, 94, 99, 107, 108, 117, "…", 3417, 3550, 3558, 3573, 3585], "ζ = 1": [20, 27, 54, 57, 68, 69, 76, 83, 87, 87, 90, 93, 99, 114, 122, "…", 3419, 3551, 3564, 3571, 3574]}}, "density_of_states": {"bin_width_cm-1": 200, "percent_of_modes": [25, 15, 8, 17, 4, 4, 5, 5, 6, 0, 0, 0, 0, 0, 0, 0, 6, 5]}, "mean_frequency_cm-1": 924, "mean_frequency_by_element_cm-1": {"Na": 186, "C": 909, "O": 427, "N": 762, "H": 1681, "S": 237, "Cl": 152}, "debye_temperature_of_the_mean_frequency_K": 1772, "widest_gap_cm-1": 1501, "branch_groups": [{"branches": 44, "range_cm-1": [0, 259], "kinetic_energy_percent": {"O": 31, "Na": 24, "Cl": 13, "C": 10}}, {"branches": 4, "range_cm-1": [265, 298], "kinetic_energy_percent": {"O": 48, "Na": 36}}, {"branches": 2, "range_cm-1": [310, 320], "kinetic_energy_percent": {"O": 42, "S": 25, "N": 13}}, {"branches": 2, "range_cm-1": [416, 420], "kinetic_energy_percent": {"O": 66, "S": 27}}, {"branches": 2, "range_cm-1": [475, 481], "kinetic_energy_percent": {"C": 38, "S": 26, "O": 17, "N": 13}}, {"branches": 12, "range_cm-1": [494, 631], "kinetic_energy_percent": {"H": 40, "C": 28, "O": 20, "N": 11}}, {"branches": 2, "range_cm-1": [640, 652], "kinetic_energy_percent": {"H": 79, "O": 13}}, {"branches": 2, "range_cm-1": [664, 681], "kinetic_energy_percent": {"H": 87}}, {"branches": 8, "range_cm-1": [704, 759], "kinetic_energy_percent": {"H": 65, "C": 27}}, {"branches": 6, "range_cm-1": [788, 826], "kinetic_energy_percent": {"H": 66, "C": 26}}, {"branches": 2, "range_cm-1": [953, 959], "kinetic_energy_percent": {"C": 45, "N": 38}}, {"branches": 2, "range_cm-1": [1005, 1007], "kinetic_energy_percent": {"N": 37, "H": 36, "C": 22}}, {"branches": 2, "range_cm-1": [1024, 1030], "kinetic_energy_percent": {"N": 66, "C": 16}}, {"branches": 2, "range_cm-1": [1178, 1209], "kinetic_energy_percent": {"C": 44, "H": 43}}, {"branches": 2, "range_cm-1": [1246, 1249], "kinetic_energy_percent": {"C": 44, "H": 41, "N": 14}}, {"branches": 2, "range_cm-1": [1312, 1323], "kinetic_energy_percent": {"C": 54, "O": 25, "H": 18}}, {"branches": 4, "range_cm-1": [1376, 1413], "kinetic_energy_percent": {"C": 48, "H": 33, "N": 12}}, {"branches": 2, "range_cm-1": [1461, 1473], "kinetic_energy_percent": {"C": 65, "N": 16, "H": 12}}, {"branches": 2, "range_cm-1": [1532, 1562], "kinetic_energy_percent": {"H": 33, "C": 32, "N": 30}}, {"branches": 8, "range_cm-1": [1614, 1702], "kinetic_energy_percent": {"H": 54, "C": 34}}, {"branches": 2, "range_cm-1": [3203, 3204], "kinetic_energy_percent": {"H": 92}}, {"branches": 2, "range_cm-1": [3294, 3327], "kinetic_energy_percent": {"H": 92}}, {"branches": 2, "range_cm-1": [3336, 3344], "kinetic_energy_percent": {"H": 93}}, {"branches": 4, "range_cm-1": [3389, 3420], "kinetic_energy_percent": {"H": 94}}, {"branches": 4, "range_cm-1": [3550, 3589], "kinetic_energy_percent": {"H": 94}}], "zero_point_energy_meV_per_atom": 171.8, "vibrational_free_energy_meV_per_atom": {"50 K": 172, "100 K": 170, "200 K": 162, "298 K": 149, "600 K": 85, "1000 K": -43}, "vibrational_entropy_J_per_K_mol_atoms": {"50 K": 1.5, "100 K": 4.6, "200 K": 10.3, "298 K": 14.9, "600 K": 25.7, "1000 K": 35.5}, "isochoric_heat_capacity_J_per_K_mol_atoms": {"50 K": 2.8, "100 K": 6.3, "200 K": 10.2, "298 K": 12.9, "600 K": 17.8, "1000 K": 20.6}, "isochoric_specific_heat_at_298_K_J_per_g_K": 1.04, "mean_on_site_force_constant_N_per_m": {"Na": 55, "C": 794, "O": 475, "N": 808, "H": 255, "S": 216, "Cl": 56}, "rms_displacement_along_one_axis_at_298_K_Å": null, "rms_displacement_along_one_axis_at_0_K_Å": null, "rms_displacement_by_axis_at_298_K_Å": null}, "structure": {"cell": {"a": 6.419, "b": 16.696, "c": 8.745}, "sites": [["Na", "8g", 0.25, 0.0061, 0.25], ["C", "4e", 0, 0.25, 0.0371], ["C", "4e", 0, 0.25, 0.3585], ["C", "8h", 0, 0.1773, 0.279], ["O", "8h", 0, 0.0812, 0.6475], ["O", "8h", 0, 0.1078, 0.3363], ["N", "8h", 0, 0.1816, 0.1198], ["H", "4e", 0, 0.25, 0.4821], ["H", "8h", 0, 0.0964, 0.539], ["H", "8h", 0, 0.1307, 0.7064], ["H", "8h", 0, 0.1284, 0.0616], ["S", "4e", 0, 0.25, 0.8459], ["Cl", "4a", 0, 0, 0]], "relaxed_in": "r²SCAN+rVV10", "starting_structure": "a measured one from the Crystallography Open Database"}, "ground_state": {"method": "r²SCAN+rVV10", "program": "dft", "energy_above_hull_meV_per_atom": 73, "magnetic_order": "none"}, "notes_on_the_results": {"notes": ["The zone's boundary is listed only where a wave doubles the cell. The softest mode there has 90% of its kinetic energy on S, and moves the atoms mostly along a. S moves furthest.", "A mode at Γ or on the zone's boundary is too soft, beside the calculation's noise, to be sure of its frequency or that it's real, so the displacements are unsettled and may be far off, and the sums at 50 to 200 K are less sure than the rest."]}, "run_times": {"this_property": ["r²SCAN+rVV10 single point, 175 runs: from 11 s (42 atoms, 64 k-points) to 49 s (84 atoms, 32 k-points) on 16 vCPUs, summing to 85 min.", "r²SCAN DFPT permittivity and Born charges with their ground state (42 atoms, 24 k-points, further k-points of its own for the field's response): 20 s on 16 vCPUs (AMD EPYC).", "phonopy, phonon spectrum and thermal properties from given force constants (42 atoms): 25 s on 4 vCPUs (AMD EPYC).", "phonopy, phonon density of states from given force constants (42 atoms): 11 s on 4 vCPUs (AMD EPYC).", "phonopy, phonon dispersion from given force constants (42 atoms): 3 s on 4 vCPUs (AMD EPYC).", "Together these used 23 vCPU-hours."]}}